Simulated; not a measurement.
{"formula": "Nb5N6", "space_group": "P6_3/mcm", "property": "surface energy and work function", "of": {"face": "(1 0 -1 0)", "termination": "half a plane of NbN2, with Nb2N2 at 1.51 Å beneath it as cut"}, "method": {"name": "r²SCAN on a slab", "program": "dft", "known_error": "In our r²SCAN tests, work functions were 0.2 eV too low on average and up to 0.7 (37 faces of 16 crystals), and five elements' mean surface energies within 21% of measurement; compounds' are untested."}, "notes": ["The surface stress is rough: in our test on one face of a metal, it went from 0.8 to 1.9 N/m with the mesh and the thickness.", "The cut leaves half of one plane on each side, and a face that ends in a whole plane can have very different values.", "The cut breaks 25.8 Nb–Nb (2.93 to 3.14 Å) and 22.1 Nb–N (2.14 to 2.19 Å) bonds per nm², for the two new faces together.", "The slab is bare and stoichiometric. A learned potential (PET-OMat) chose its cut and starting positions, from which r²SCAN relaxed it. A reconstruction may have been missed, and no other thickness was tried."], "structure": {"cell": {"a": 5.21, "c": 10.405}, "sites": [["Nb", "4d", "1/3", "2/3", 0], ["Nb", "6g", 0.3244, 0, 0.25], ["N", "12k", 0.3414, 0, 0.6221]], "relaxed_in": "r²SCAN", "starting_structure": "a measured one from the Crystallography Open Database", "slab": {"atoms": 66, "thickness_A": 13.5, "surface_cell": {"a": 5.21, "b": 10.4, "gamma": 90.0}}}, "values": {"surface_energy_J_per_m2": 2.48, "work_function_eV": 3.98, "tensile_surface_stress_averaged_over_directions_N_per_m": -0.4, "outer_atoms_move_out_from_slab_middle_A": {"N": -0.07, "Nb": -0.15}}, "ground_state": {"method": "r²SCAN", "program": "dft", "energy_above_hull_meV_per_atom": 0, "magnetic_order": "none"}, "notes_on_the_results": {"notes": ["Another cut of this face gives 2.56 J/m², as the mean of its two sides."]}, "run_times": {"this_property": ["The learned potential PET-OMat, first guess at the structure, which DFT may not use (22 atoms): 9 s on 4 vCPUs (Intel Xeon).", "The learned potential PET-OMat, screening and relaxations of candidate slabs, 4 runs: from 39 s (at most 112 atoms, 1 face) to 2.3 min (at most 200 atoms, 3 faces) on 16 vCPUs (Intel Xeon), summing to 5.8 min.", "r²SCAN relaxation in a fixed cell, 4 runs (cell with vacuum): from 56 s (22 atoms, 49 k-points, 6 steps) to 13 min (66 atoms, 28 k-points, 7 steps) on 16 vCPUs, summing to 32 min.", "r²SCAN single point, 7 runs: from 12 s (22 atoms, 847 k-points) to 8.3 min (66 atoms, 66 k-points, cell with vacuum) on 16 vCPUs, summing to 19 min.", "Together these used 15 vCPU-hours.", "These runs were for 4 cuts of its faces together."]}}